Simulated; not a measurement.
{"formula": "C15H18O4", "space_group": "P2_1", "property": "electric field gradients and quadrupole couplings", "method": {"name": "r²SCAN+rVV10", "program": "dft", "known_error": "In our tests on 74 crystals, 83 quadrupole couplings of various elements lay typically 10% from the measured ones, and within 25% four times in five, though small ones can be far off."}, "notes": ["The gradients are for atoms at rest. Vzz is the tensor's principal value of largest size. A coupling is the size of eQVzz/h, for the isotope's tabulated quadrupole moment Q (Stone, IAEA, INDC(NDS)-0833, 2021). A site's number counts its element's sites in the structure's order.", "Our tests had no ²H. Where water or a CH₃, NH₃ or NH₄ group turns, a measured coupling is an average, and can be far smaller.", "The remaining notes are on the crystal's structure and ground state.", "In a crystal of molecules, the gap in r²SCAN+rVV10 was typically 35 to 45% narrower than by G₀W₀ in our tests."], "caution": "Some of these results are doubtful; see the notes after them.", "values": {"sites": {"C1": {"Vzz_1e21_V_per_m2": 0.57, "asymmetry": 0.41}, "C2": {"Vzz_1e21_V_per_m2": -0.77, "asymmetry": 0.75}, "C3": {"Vzz_1e21_V_per_m2": -3.61, "asymmetry": 0.97}, "C4": {"Vzz_1e21_V_per_m2": 4.94, "asymmetry": 0.18}, "C5": {"Vzz_1e21_V_per_m2": -0.94, "asymmetry": 0.78}, "C6": {"Vzz_1e21_V_per_m2": -0.5, "asymmetry": 0.42}, "C7": {"Vzz_1e21_V_per_m2": 3.07, "asymmetry": 0.09}, "C8": {"Vzz_1e21_V_per_m2": 2.45, "asymmetry": 0.53}, "C9": {"Vzz_1e21_V_per_m2": 2.98, "asymmetry": 0.16}, "C10": {"Vzz_1e21_V_per_m2": 3.31, "asymmetry": 0.28}, "C11": {"Vzz_1e21_V_per_m2": 5.8, "asymmetry": 0.13}, "C12": {"Vzz_1e21_V_per_m2": 2.97, "asymmetry": 0.19}, "C13": {"Vzz_1e21_V_per_m2": 3.1, "asymmetry": 0.09}, "C14": {"Vzz_1e21_V_per_m2": 0.89, "asymmetry": 0.16}, "C15": {"Vzz_1e21_V_per_m2": 2.97, "asymmetry": 0.11}, "H1": {"Vzz_1e21_V_per_m2": 2.75, "asymmetry": 0.03, "isotope": "2H", "quadrupole_coupling_size_MHz": 0.19, "highest_NQR_line_MHz": 0.144}, "H2": {"Vzz_1e21_V_per_m2": 2.82, "asymmetry": 0.02, "isotope": "2H", "quadrupole_coupling_size_MHz": 0.195, "highest_NQR_line_MHz": 0.147}, "H3": {"Vzz_1e21_V_per_m2": 2.82, "asymmetry": 0.02, "isotope": "2H", "quadrupole_coupling_size_MHz": 0.195, "highest_NQR_line_MHz": 0.147}, "H4": {"Vzz_1e21_V_per_m2": 2.63, "asymmetry": 0.07, "isotope": "2H", "quadrupole_coupling_size_MHz": 0.182, "highest_NQR_line_MHz": 0.14}, "H5": {"Vzz_1e21_V_per_m2": 2.72, "asymmetry": 0.01, "isotope": "2H", "quadrupole_coupling_size_MHz": 0.188, "highest_NQR_line_MHz": 0.141}, "H6": {"Vzz_1e21_V_per_m2": 2.83, "asymmetry": 0.07, "isotope": "2H", "quadrupole_coupling_size_MHz": 0.195, "highest_NQR_line_MHz": 0.15}, "H7": {"Vzz_1e21_V_per_m2": 2.66, "asymmetry": 0.07, "isotope": "2H", "quadrupole_coupling_size_MHz": 0.184, "highest_NQR_line_MHz": 0.141}, "H8": {"Vzz_1e21_V_per_m2": 2.57, "asymmetry": 0.02, "isotope": "2H", "quadrupole_coupling_size_MHz": 0.178, "highest_NQR_line_MHz": 0.134}, "H9": {"Vzz_1e21_V_per_m2": 2.7, "asymmetry": 0.03, "isotope": "2H", "quadrupole_coupling_size_MHz": 0.187, "highest_NQR_line_MHz": 0.142}, "H10": {"Vzz_1e21_V_per_m2": 2.76, "asymmetry": 0.02, "isotope": "2H", "quadrupole_coupling_size_MHz": 0.191, "highest_NQR_line_MHz": 0.144}, "H11": {"Vzz_1e21_V_per_m2": 2.9, "asymmetry": 0.05, "isotope": "2H", "quadrupole_coupling_size_MHz": 0.2, "highest_NQR_line_MHz": 0.153}, "H12": {"Vzz_1e21_V_per_m2": 2.88, "asymmetry": 0.06, "isotope": "2H", "quadrupole_coupling_size_MHz": 0.199, "highest_NQR_line_MHz": 0.153}, "H13": {"Vzz_1e21_V_per_m2": 2.79, "asymmetry": 0.03, "isotope": "2H", "quadrupole_coupling_size_MHz": 0.193, "highest_NQR_line_MHz": 0.146}, "H14": {"Vzz_1e21_V_per_m2": 2.81, "asymmetry": 0.04, "isotope": "2H", "quadrupole_coupling_size_MHz": 0.194, "highest_NQR_line_MHz": 0.148}, "H15": {"Vzz_1e21_V_per_m2": 3.51, "asymmetry": 0.16, "isotope": "2H", "quadrupole_coupling_size_MHz": 0.242, "highest_NQR_line_MHz": 0.191}, "H16": {"Vzz_1e21_V_per_m2": 2.89, "asymmetry": 0.06, "isotope": "2H", "quadrupole_coupling_size_MHz": 0.2, "highest_NQR_line_MHz": 0.153}, "H17": {"Vzz_1e21_V_per_m2": 2.79, "asymmetry": 0.04, "isotope": "2H", "quadrupole_coupling_size_MHz": 0.193, "highest_NQR_line_MHz": 0.146}, "H18": {"Vzz_1e21_V_per_m2": 2.87, "asymmetry": 0.05, "isotope": "2H", "quadrupole_coupling_size_MHz": 0.198, "highest_NQR_line_MHz": 0.151}, "O1": {"Vzz_1e21_V_per_m2": -14.8, "asymmetry": 0.02, "Vzz_axis": "at 89° to its shortest bond (to C)", "isotope": "17O", "quadrupole_coupling_size_MHz": 9.16, "highest_NQR_line_MHz": 2.75}, "O2": {"Vzz_1e21_V_per_m2": 15.2, "asymmetry": 0.36, "Vzz_axis": "at 34° to its shortest bond (to C)", "isotope": "17O", "quadrupole_coupling_size_MHz": 9.43, "highest_NQR_line_MHz": 2.76}, "O3": {"Vzz_1e21_V_per_m2": -16.0, "asymmetry": 0.97, "isotope": "17O", "quadrupole_coupling_size_MHz": 9.88, "highest_NQR_line_MHz": 2.62}, "O4": {"Vzz_1e21_V_per_m2": -16.4, "asymmetry": 0.22, "Vzz_axis": "at 89° to its shortest bond (to C)", "isotope": "17O", "quadrupole_coupling_size_MHz": 10.2, "highest_NQR_line_MHz": 3.02}}}, "structure": {"cell": {"a": 11.694, "b": 4.821, "c": 12.126, "beta": 106.83}, "sites": [["C", "2a", 0.0053, 0, 0.1432], ["C", "2a", 0.1181, 0.3692, 0.8878], ["C", "2a", 0.1362, 0.2249, 0.691], ["C", "2a", 0.1455, 0.137, 0.5005], ["C", "2a", 0.1825, 0.4069, 0.7949], ["C", "2a", 0.206, 0.4952, 0.995], ["C", "2a", 0.2107, 0.4271, 0.3578], ["C", "2a", 0.2328, 0.2078, 0.4361], ["C", "2a", 0.2939, 0.496, 0.3006], ["C", "2a", 0.3152, 0.352, 0.8567], ["C", "2a", 0.328, 0.4681, 0.978], ["C", "2a", 0.3393, 0.0598, 0.4566], ["C", "2a", 0.3991, 0.3446, 0.32], ["C", "2a", 0.4034, 0.4609, 0.798], ["C", "2a", 0.4219, 0.1263, 0.3984], ["H", "2a", 0.0004, 0.2212, 0.1612], ["H", "2a", 0.0453, 0.9764, 0.0726], ["H", "2a", 0.0655, 0.9044, 0.2199], ["H", "2a", 0.0537, 0.1844, 0.451], ["H", "2a", 0.1107, 0.1462, 0.9011], ["H", "2a", 0.1276, 0.5409, 0.342], ["H", "2a", 0.1524, 0.9203, 0.5278], ["H", "2a", 0.1755, 0.6235, 0.7666], ["H", "2a", 0.1905, 0.7192, 0.9995], ["H", "2a", 0.2031, 0.4057, 0.0768], ["H", "2a", 0.2776, 0.6704, 0.2417], ["H", "2a", 0.3565, 0.8882, 0.5171], ["H", "2a", 0.3809, 0.6734, 0.7692], ["H", "2a", 0.4006, 0.332, 0.7233], ["H", "2a", 0.4139, 0.0263, 0.9154], ["H", "2a", 0.4624, 0.3982, 0.2735], ["H", "2a", 0.4939, 0.4566, 0.8566], ["H", "2a", 0.5035, 0.0064, 0.4145], ["O", "2a", 0.0736, 0.0218, 0.6863], ["O", "2a", 0.1752, 0.3116, 0.6036], ["O", "2a", 0.3287, 0.0589, 0.8791], ["O", "2a", 0.4226, 0.5137, 0.0499]], "relaxed_in": "r²SCAN+rVV10", "starting_structure": "a measured one from the Crystallography Open Database"}, "ground_state": {"method": "r²SCAN+rVV10", "program": "dft", "energy_above_hull_meV_per_atom": 163, "magnetic_order": "none"}, "notes_on_the_results": {"notes": ["By Löwdin's projections, O2's p orbital along the axis of Vzz holds 1.27 electrons, and the two across it 1.70 each on average; O3's p orbital along the axis of Vzz holds 1.90 electrons, and the two across it 1.50 each on average; O4's p orbital along the axis of Vzz holds 1.84 electrons, and the two across it 1.45 each on average. These counts move charge from anions to cations, so they compare only between sites with like neighbours, and to about 0.03 electron. In our tests such counts followed large changes of a gradient, but not always those of about 10%.", "Where the asymmetry is near 1, Vzz's sign and axis say little.", "The remaining notes are on the crystal's structure and ground state.", "Its volume ends 6% smaller than in the measured structure from which it began. The calculation leaves out thermal and zero-point expansion."]}, "run_times": {"this_property": ["r²SCAN+rVV10 single point with electric field gradients (74 atoms, 60 k-points): 50 s on 16 vCPUs (Intel Xeon).", "r²SCAN+rVV10 single point (74 atoms, 60 k-points): 77 s on 16 vCPUs (Intel Xeon).", "Together these used 34 vCPU-minutes."]}}